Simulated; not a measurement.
{"formula": "La2ScAg3Sn4", "space_group": "P-4m2", "property": "plasma frequency and Fermi velocity", "method": {"name": "r²SCAN", "program": "The DFT code and BoltzTraP2 26.3.1", "known_error": "In our tests on 28 metals, its plasma frequencies missed the measured ones by 13% in the median and were mostly too high, most of all in the magnets Fe and FeSn, at 1.7 and 2.6 times the measured."}, "notes": ["BoltzTraP2 interpolated the bands from 10005 irreducible k-points. The sums over the Fermi surface are at 300 K, without spin–orbit coupling. The plasma frequency is Drude's, unscreened. All electrons are taken to have one mean free path λ, which isn't calculated. Correlations that make electrons heavier are left out."], "caution": "Some of these results are doubtful; see the notes after them.", "values": {"plasma_frequency_eV": 2.3, "rms_fermi_velocity_1e5_m_per_s": 4.79, "resistivity_times_mean_free_path_1e-16_ohm_m2": 54.5, "lowest_plasma_frequency_eV": 0.94, "highest_plasma_frequency_eV": 2.73, "resistivity_times_mean_free_path_along_best_axis_1e-16_ohm_m2": 41.4, "resistivity_times_mean_free_path_along_worst_axis_1e-16_ohm_m2": 149}, "structure": {"cell": {"a": 4.607, "c": 11.993}, "sites": [["La", "2g", 0, 0.5, 0.2625], ["Sc", "1a", 0, 0, 0], ["Ag", "1b", 0.5, 0.5, 0], ["Ag", "2g", 0, 0.5, 0.6343], ["Sn", "1c", 0.5, 0.5, 0.5], ["Sn", "1d", 0, 0, 0.5], ["Sn", "2g", 0, 0.5, 0.8565]], "relaxed_in": "r²SCAN", "starting_structure": "a calculated one from the Alexandria database"}, "ground_state": {"method": "r²SCAN", "program": "dft", "energy_above_hull_meV_per_atom": 76, "magnetic_order": "none"}, "notes_on_the_results": {"notes": ["The plasma frequency is 2.73 eV in the ab plane and 0.94 along c, with a root mean square of 2.30. On their own k-mesh, these sums have 0.22 states per eV and atom at the Fermi level.", "The resistivity times λ is 41.4 × 10⁻¹⁶ Ω m² in the ab plane and 149 along c, with a harmonic mean of 54.5.", "These figures aren't quite converged: between the two densest k-meshes that were used, the lowest, the middle and the highest plasma frequency differ by 0.00, 0.12 and 0.12 eV, and their root mean square by 4%."]}, "run_times": {"this_property": ["r²SCAN single point with band energies (10 atoms, 196 k-points, bands at 40 k-points): 25 s on 4 vCPUs (AMD EPYC).", "r²SCAN single point with band energies, 21 runs (10 atoms, 196 k-points): from 15 s (bands at 92 k-points) to 77 s (bands at 1,232 k-points) on 16 vCPUs, summing to 17 min.", "BoltzTraP2, band interpolation and Boltzmann transport, 5 runs (10 atoms): from 4 s (5 bands, 40 irreducible k-points) to 16 s (6 bands, 1,350 irreducible k-points) on 4 vCPUs (AMD EPYC), summing to 38 s.", "BoltzTraP2, band interpolation and Boltzmann transport, 2 runs (10 atoms, 6 bands): 56 s (3,696 irreducible k-points) and 8.8 min (10,005 irreducible k-points) on 32 vCPUs (AMD EPYC).", "Together these used 9.9 vCPU-hours."]}}